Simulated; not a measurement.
{"title": "A matched pair for the selective deposition of HfO₂: HfI₄, with no inhibitor, on Cu(111) and on SiOCH", "precursor": "HfI₄ [hafnium tetraiodide]", "series": ["Selective deposition: each precursor, with no inhibitor, on two surfaces. The first is bare Cu(111), and the second is methylated amorphous SiO₂ (a model of SiOCH), with 2.8 Si–CH₃ and 1.4 OH per nm²", "Selective deposition: HfI₄ [hafnium tetraiodide], with no inhibitor, on two surfaces. The first is bare Cu(111), and the second is each member in turn"], "method": "Plane-wave PAW DFT, on periodic slabs. Learned potentials quenched any glass and proposed the poses and paths, and r²SCAN+rVV10 refined the lowest, so it gives the structures, bond lengths and charges. The other functionals' energies are single points on those structures, with hybrids only where the slab has a gap. A lower pose or path may exist, and only a few sorts of first reaction were searched.", "known_errors": "Such calculations failed our test of whether they predict a measured selectivity. A kinetic rule, which we fixed beforehand, turned their energies into a call of growth on one surface, on the other, or with no selectivity. It was right for 22 of 50 published cases (44%), where always saying “no selectivity” is right for 25. Of the 25 selective cases it got 6 and had 3 backwards, and it called 9 of the other 25 selective. Where all the functionals agreed it was right for 19 of 38. On 24 further cases it got 11, as does that same guess. This tests the slabs, the energies and that rule together, and says nothing of any one energy's accuracy. The simpler comparisons of rates that are given here weren't tested themselves, and neither they nor the methods' agreement should be read as a forecast of whether or where a film grows. Each surface is one small, ideal patch, which is taken to stay as it is. A rate is that of the most reactive site that was found, however scarce, so a face with few such sites can seem as reactive as one with many. Steps, grain boundaries, dirt, later reactions, the precursor's decomposition in the gas and the growth of nuclei are left out, so a ratio of first steps' rates isn't a film's selectivity. This method's transition states missed our check against measurements: r²SCAN+rVV10 put 18 of 19, mostly of small molecules on silicon and metals, lower against the gas than experiments do, and was off by 0.38 eV on average (76% of their mean size, or 3.7 decades in a rate at 250 °C), and rev-vdW-DF2 by 0.30 eV (59%). A second check judged r²SCAN+rVV10's mean errors by pass marks that we fixed beforehand. Its measurements are mostly of small molecules, and its desorptions mostly of weakly bound ones, near 200 K. The 55 free-energy barriers to desorption from metals were 22% off, mostly too high, which passes, but is no better than guessing one value for all (rev-vdW-DF2 was 30% off, mostly too low, and misses). Without Au and Ag r²SCAN+rVV10's error is 32%, which would miss. The 31 on bare oxides and graphite were 18% off, which passes (rev-vdW-DF2 was 29% off, and misses). The 20 prefactors of desorption were 1.5 decades off, mostly too high, which only just passes, but is no better than guessing one value for all. The 16 free-energy barriers to a first reaction on metals were 26% off, mostly too low, which misses (rev-vdW-DF2 was 26% off, mostly too low, and misses). The 14 free-energy barriers to a layer's decomposition on metals were 51% off, mostly too high, which misses, and is no better than guessing one value for all (rev-vdW-DF2 was 50% off, and misses). The worst was four times too high, in a perfect layer that left its fragments no free site, and 3 more layers gave no value. The 10 chances that a precursor reacts at a collision were 4.2 decades off, too high in 8, which misses, and is no better than guessing one value for all (rev-vdW-DF2 was 4.0 decades off, too high in 8, and misses). About half of those references are our estimates from the dose that saturates a face, whereas the calculation is for its best site. The 12 chances that H₂ or CH₄ reacts at a collision with a metal were 1.6 decades off, too high in 12, which passes (rev-vdW-DF2 was 1.0 decades off, too high in 10, and passes). The 43 full layers' densities were 27% off, which misses. On metals the outcome was right for 42 of 43 molecules that react on heating, and 18 of 27 that leave whole, which misses. Another 5 of its slowest cases hadn't ended. No rate was checked for a precursor of Mo, Ru or Hf, on a native oxide, or for any precursor on a layer. The SiOCH slab may not be in its lowest form. ", "definitions": "Energies are electronic ones, in eV, with no zero-point term. A binding energy, a top and a reaction energy count from the surface and the molecule apart, and are negative where they lie lower. A reaction's top is its highest saddle, or what stands in for one, and its products may lie higher still. Its barrier is that top above the whole molecule's bound state, as it's given. No barrier was searched between that state and the gas or a path's start, so the desorption barrier is taken as the binding's size. A reaction's values are those of the site where its path was followed, and its product may lie lower at another. A table of the fastest reaction's rates takes each method's own fastest at each temperature. A star marks what is bound to the surface, and ·H a molecule or ligand that has taken up a hydrogen.", "rates": {"about": "Rates are by transition-state theory, from each named method's energies on r²SCAN+rVV10's structures, with a value for each temperature. The spread is the range of the methods' logarithms. rev-vdW-DF2 and optB88-vdW are close kin, so their agreement shows little. Gases are ideal, with their translation, rigid rotation, symmetry number and spin. Calculated vibrations are r²SCAN+rVV10's harmonic ones, of the whole molecule and of the surface's light atoms that it engages. A small imaginary one counts as real, and any under 50 cm⁻¹ is raised to that. Every site is taken to cover 0.2 nm², to match the calculated one, to ignore its neighbours and to trap each molecule that strikes it while it's empty. Desorption follows from that by detailed balance. “At once” marks a constant over kT/h, about 10¹³ s⁻¹, where this theory fails and no spread is given. A reaction's rate is how fast an unreacted site is converted for good, if that were its only reaction. A product can fall back until its by-product leaves, or until a further step uses it up, which is assumed to take a second. Only the time that a site spends unreacted is counted, so a rate can exceed that step's. The rate includes the wait for a molecule, so it can't exceed the collisions, and methods that all reach that limit may still differ on the barrier. Tunnelling, other conformers and a weakly bound molecule's free gliding are left out, so the spread isn't the whole error. These are single steps on an ideal face, and not rates of growth.", "celsius": [150, 250, 350], "pressures_Pa": {"precursor": 10}}, "surfaces": {"Cu(111)": {"is": "bare Cu(111)", "work_function_eV": {"r²SCAN+rVV10": 4.93}}, "SiOCH": {"is": "methylated amorphous SiO₂ (a model of SiOCH), with 2.8 Si–CH₃ and 1.4 OH per nm²", "note": "This is one patch of 1.5 nm² of one glass, whose sites differ from each other and from other patches'. It has strained small rings, and hollows about 5 Å deep. Its methyls are all on top, where a real low-k film also has them inside, and often pores.", "slab's_band_edges_from_the_vacuum_eV": {"r²SCAN+rVV10": {"highest_filled": -7.73, "lowest_empty": -1.43}, "HSE06-D3(BJ)": {"highest_filled": -8.57, "lowest_empty": -1.24}}}}, "precursor_on_the_clean_surfaces": {"Cu(111)": {"cell": "0.88 nm², 64 atoms before the gas, 4×4 k-points and 510 eV", "whole_molecule": {"held_by": "7 bonds between its Hf and the face's Cu and 8 bonds between its I and the face's Cu", "shortest_distances_Å": {"its Hf to the face's Cu": 2.39, "its I to the face's Cu": 2.74}, "its_most_stretched_bond": "Hf–I, by 10%", "bader_charge_of_the_bound_molecule_e": -0.05, "binding_energy_eV": {"r²SCAN+rVV10": -2.83, "rev-vdW-DF2": -2.14, "optB88-vdW": -2.1, "spread": "0.73 eV (26%)"}, "vibrations": "calculated", "desorption": {"log10_prefactor_per_second_at_250_C": 17.4, "log10_rate_constant_per_second": {"r²SCAN+rVV10": [-15.0, -8.8, -4.6], "rev-vdW-DF2": [-6.8, -2.1, 1.0], "optB88-vdW": [-6.3, -1.8, 1.3], "spread": [8.7, 7.0, 5.9]}}}, "fastest_reaction_by_r²SCAN+rVV10_at_250_C": {"equation": "HfI₄ → HfI₃* + I*", "doubts": ["Some of these results are doubtful; see the notes after them."], "sort": "scission of its Hf–I bond", "lengths_at_its_top_Å": {"Hf–I, parting": 3.89}, "bader_charge_of_the_gas's_atoms_at_its_end_e": 0.03, "barrier_eV": {"r²SCAN+rVV10": 0.2, "rev-vdW-DF2": 0.16, "optB88-vdW": 0.14, "spread": "0.06 eV (30%)"}, "top_eV": {"r²SCAN+rVV10": -2.63, "rev-vdW-DF2": -1.97, "optB88-vdW": -1.96, "spread": "0.67 eV (25%)"}, "reaction_energy_eV": {"r²SCAN+rVV10": -2.74, "rev-vdW-DF2": -2.12, "optB88-vdW": -2.14, "spread": "0.62 eV (23%)"}, "vibrations": "calculated", "log10_prefactor_per_second_at_250_C": 12.3, "notes_on_the_results": {"doubts": ["By r²SCAN+rVV10 at 250 °C its product mostly falls back, so its rate rests on the assumed further step, and would be higher if that is quicker, as when its parts move apart on the metal or one of them desorbs."]}}, "log10_rate_of_the_fastest_reaction_per_site_per_second": {"r²SCAN+rVV10": [-0.8, -0.6, -0.4], "rev-vdW-DF2": [0.0, 0.1, 0.1], "optB88-vdW": [0.8, 0.7, 0.6], "spread": [1.6, 1.3, 1.0]}}, "SiOCH": {"cell": "1.45 nm², 109 atoms before the gas, 1×1 k-points and 540 eV", "whole_molecule": {"held_by": "2 bonds between its Hf and the face's O and 1 hydrogen bond between its I and the face's H", "shortest_distances_Å": {"its Hf to the face's O": 2.38, "its I to the face's H": 2.56}, "its_most_stretched_bond": "Hf–I, by 7%", "bader_charge_of_the_bound_molecule_e": 0.03, "binding_energy_eV": {"r²SCAN+rVV10": -0.92, "rev-vdW-DF2": -0.74, "optB88-vdW": -1.01, "HSE06-D3(BJ)": -1.27, "ωB97M-V": -1.15, "spread": "0.53 eV (58%)"}, "vibrations": "calculated", "desorption": {"log10_prefactor_per_second_at_250_C": 17.8, "log10_rate_constant_per_second": {"r²SCAN+rVV10": [8.1, 10.0, 11.2], "rev-vdW-DF2": [10.2, 11.7, 12.7], "optB88-vdW": [7.0, 9.1, 10.5], "HSE06-D3(BJ)": [3.9, 6.6, 8.4], "ωB97M-V": [5.4, 7.8, 9.4], "spread": [6.3, 5.1, 4.3]}}}, "fastest_reaction_by_r²SCAN+rVV10_at_250_C": {"equation": "O–H* + HfI₄ → O–HfI₃* + HI", "sort": "exchange of its I with the face's O–H", "lengths_at_its_top_Å": {"O–H, parting": 1.38, "H–I, forming": 1.78, "Hf–O, forming": 2.01}, "barrier_eV": {"r²SCAN+rVV10": 0.55, "rev-vdW-DF2": 0.44, "optB88-vdW": 0.47, "HSE06-D3(BJ)": 0.63, "ωB97M-V": 0.77, "spread": "0.33 eV (60%)"}, "top_eV": {"r²SCAN+rVV10": -0.37, "rev-vdW-DF2": -0.3, "optB88-vdW": -0.54, "HSE06-D3(BJ)": -0.64, "ωB97M-V": -0.38, "spread": "0.34 eV (92%)"}, "reaction_energy_with_the_by_product_in_the_gas_eV": {"r²SCAN+rVV10": -0.38, "rev-vdW-DF2": -0.37, "optB88-vdW": -0.53, "HSE06-D3(BJ)": -0.56, "ωB97M-V": -0.52, "spread": "0.19 eV (50%)"}, "the_same_with_the_product_settled_to_a_lower_form_which_the_rates_do_not_use_eV": {"r²SCAN+rVV10": -0.56, "rev-vdW-DF2": -0.54, "optB88-vdW": -0.74, "HSE06-D3(BJ)": -0.79, "ωB97M-V": -0.71, "spread": "0.25 eV (45%)"}, "desorption_barrier_of_the_by_product_eV": {"r²SCAN+rVV10": 0.38, "rev-vdW-DF2": 0.34, "optB88-vdW": 0.48, "HSE06-D3(BJ)": 0.53, "ωB97M-V": 0.43, "spread": "0.19 eV (50%)"}, "vibrations": "calculated", "log10_prefactor_per_second_at_250_C": 12.5}, "log10_rate_of_the_fastest_reaction_per_site_per_second": {"r²SCAN+rVV10": [3.6, 2.7, 2.0], "rev-vdW-DF2": [2.9, 2.0, 1.5], "optB88-vdW": [4.0, 3.8, 3.3], "HSE06-D3(BJ)": [4.0, 3.9, 3.7], "ωB97M-V": [3.6, 2.7, 2.1], "spread": [1.1, 1.9, 2.2]}}}, "comparison": {"about": "These are calculated steps on ideal slabs, and no forecast of whether or where a film grows, even where the methods agree. A rule that we built on such steps called 22 of 50 published cases of selective deposition rightly (44%), where always saying “no selectivity” gets 25. What follows comes from the same states as the rates above. The precursor's uptake is how often an empty site gains it for at least a second. Where the bound molecule stays that long, every collision is assumed to count, less any that a calculated saddle before that state turns back. Otherwise it's the collisions times the chance of its likeliest reaction that leaves its central atom there. It has a range where a product can fall back or carry that atom off, or where the whole molecule, if it ignored its neighbours, would fill most sites but leaves within a second, as the further step that uses that state up takes a second or no time. Where r²SCAN+rVV10 has a by-product leave within that second, its calculated exit is the further step, and gives no range.", "log10_of_the_precursor's_uptake_on_Cu(111)_over_that_on_SiOCH": {"r²SCAN+rVV10": [0.4, 1.3, 1.9], "rev-vdW-DF2": [1.1, 1.9, 1.5], "optB88-vdW": [0.0, 0.1, -0.1], "spread": [1.1, 1.8, 2.0]}, "at_250_C": "By r²SCAN+rVV10, on Cu(111) the precursor binds by 2.8 eV and stays, and is assumed to be taken up at every collision, which is an upper limit, as any barrier on its way in is left out. On SiOCH the precursor is taken up by reacting (O–H* + HfI₄ → O–HfI₃* + HI), at about 10^3 s⁻¹. Its calculated uptake is at least tenfold faster on Cu(111) by r²SCAN+rVV10 and rev-vdW-DF2, but within tenfold on the two by optB88-vdW. It's over 1 s⁻¹ on both by all 3 methods."}, "run_times": {"about": "Measured hours of all the calculations that this pair draws on, most of which other records share. A card is a GPU.", "programs": ["dft", "dft", "PET-MAD-S 1.6.0", "simple-dftd3 1.7"], "r²SCAN+rVV10": {"core_hours": 76.54}, "rev-vdW-DF2": {"core_hours": 8.8}, "optB88-vdW": {"core_hours": 10.17}, "HSE06-D3(BJ)": {"core_hours": 0.07, "card_hours": 0.03}, "ωB97M-V": {"core_hours": 0.15, "card_hours": 0.07}, "searches, and other runs": {"core_hours": 38.72, "card_hours": 0.02}}}